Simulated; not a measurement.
{"formula": "NaPr(SeO4)2", "space_group": "P-1", "property": "point defect", "of": {"defect": "Cl on O's site", "site": ["O", "2i", 0.2725, 0.7972, 0.9784]}, "method": {"name": "r²SCAN supercell at one k-point, searched from several starting structures in PBEsol, corrected for its size, and set against HSE06's band edges", "program": "VASP 6.6.1, with our DFT code for the band edges and the permittivity, and pydefect 0.10.1 for the correction", "known_error": "Twenty donors' levels were 0.15 eV from measured ones on average, but the seven deeper than 0.1 eV were 0.4 off and the worst 1.4, and localised holes were up to 0.8 eV too deep; formation energies were 0.5 eV off for Schottky and Frenkel pairs, nearly all in halides, and a like calculation of neutral oxygen vacancies was 0.8 eV off."}, "notes": ["Aligned by the mean electrostatic potential, HSE06's valence-band top lies 0.84 eV below r²SCAN's, and its conduction-band bottom 0.49 eV above r²SCAN's, whose gap is 4.45 eV with the supercell's settings. The 4f electrons of Pr are held in the core, so any band edge, level or trapping that they would bring is left out. Unless it is said below, a deep level stays put while those edges move, so its depth changes by that edge's shift.", "The remaining notes are on the crystal's structure and ground state.", "Pr is calculated as trivalent, with its 4f electrons held in the core, so their moment and levels are left out. Its PAW file is pslibrary's, regenerated with an added f projector that was set by agreement with VASP.", "Pr's filled 4f level can really lie above the anions' bands, and narrow the gap greatly.", "The gap in r²SCAN is usually too narrow, unless a real 4f level lies inside it."], "caution": "Some of these results are doubtful; see the notes after them.", "structure": {"cell": {"a": 6.611, "b": 7.158, "c": 7.382, "alpha": 80.85, "beta": 82.91, "gamma": 89.58}, "sites": [["Na", "2i", 0.0723, 0.1915, 0.2171], ["Pr", "2i", 0.3566, 0.694, 0.3009], ["Se", "2i", 0.1339, 0.3146, 0.7162], ["Se", "2i", 0.4274, 0.7856, 0.7883], ["O", "2i", 0.0058, 0.8534, 0.3381], ["O", "2i", 0.0327, 0.5161, 0.2613], ["O", "2i", 0.2575, 0.2443, 0.8932], ["O", "2i", 0.2725, 0.7972, 0.9784], ["O", "2i", 0.2859, 0.7865, 0.6201], ["O", "2i", 0.3213, 0.3871, 0.5481], ["O", "2i", 0.4096, 0.0356, 0.2593], ["O", "2i", 0.4358, 0.4052, 0.1812]], "relaxed_in": "r²SCAN", "starting_structure": "a calculated one from the Materials Project"}, "values": {"host_band_gap_eV": 5.78, "stable_charges": [1, 0, -1], "further_charges_may_be_stable": true, "transition_levels": [{"charges": "+1/0", "above_valence_band_eV": null, "below_conduction_band_eV": null}, {"charges": "0/-1", "above_valence_band_eV": 2.96, "below_conduction_band_eV": 2.82, "kind": "hole localised at the defect"}], "formation_energy_with_fermi_level_at_valence_band_top_eV": {"+1": -0.1, "0": 2.37, "-1": 5.33}, "formation_energy_with_fermi_level_in_mid_gap_eV": 2.37, "growth_for_these_energies": {"chemical_potentials_from_elements_at_0_K_eV": {"Cl": -1.2, "O": -0.5}, "in_equilibrium_with": ["Cl₂ gas at 1000 K and 1 bar", "solid Na₂SeO₄ from the Materials Project", "solid Pr₂(SeO₃)₃ from the Materials Project"]}, "unpaired_electrons": {"+1": 0, "0": 1, "-1": 0}}, "ground_state": {"method": "r²SCAN", "program": "our DFT code", "energy_above_hull_meV_per_atom": 0, "magnetic_order_without_4f_moments": "none"}, "notes_on_the_results": {"notes": ["Charges from +1 to −3 were calculated, in a supercell of 72 atoms whose images lie 9.7 Å apart. There, at one mean-value k-point, away from Γ, VASP relaxed 20 defect structures with PBEsol, and then, with r²SCAN, the best at each charge that the defect held. A relaxation stops, often at its first step in the second functional, once it is predicted to gain under 4 meV more in the first or 8 meV in the second, and that gain is counted. One that runs out of steps may have up to 50 meV left. The size correction (after Kumagai and Oba) uses a static permittivity of 6.9 to 9.5 by axis. Of three sites it is on the one that is lowest at a charge of +1, by 0.08 and 0.44 eV in PBEsol. Its other charges were started only there, and on another site its levels may differ. Of the eight sites that O has, only three were calculated.", "The level (+1/0) isn't settled, since if the localised hole comes out too deep, it comes out too near the valence band. The crossing (+1/−1) doesn't depend on that, and lies 2.72 eV above the valence-band top. At the level (0/−1) the hole is localised on and around one Cl (one with 2 Na, 1 Pr and 1 Se neighbours). Its energy is taken from the orbital that it empties, in the distorted cell with that orbital filled, since r²SCAN would spread it out, and moves with the valence-band top from r²SCAN to HSE06. In our tests holes that spread this far over their neighbours came out 0.2 to 0.3 eV too deep in a cell of the usual size.", "At a charge of +1, it has 1 Se at 2.17 Å, 1 Na at 2.98 Å and 1 Pr at 2.99 Å, where O had 1 Se at 1.65 Å, 1 Pr at 2.51 Å and 1 Na at 2.84 Å, and lies 0.5 Å off the site. At a charge of −1, it has 2 Se at 2.68 to 2.98 Å, 2 Na at 2.76 to 2.85 Å, 6 O at 2.77 to 3.23 Å and 1 Pr at 2.93 Å, where O had 1 Se at 1.65 Å, 1 Pr at 2.51 Å, 1 Na at 2.84 Å and 2 O at 2.97 to 3.11 Å, and lies 1.4 Å off the site. At a charge of −3, it has 2 Se at 2.69 to 2.85 Å, 1 Na at 2.84 Å, 1 Pr at 2.89 Å and 4 O at 2.96 to 3.17 Å, where O had 1 Se at 1.65 Å, 1 Pr at 2.51 Å, 2 O at 2.65 to 3.08 Å and 1 Na at 2.84 Å, and lies 1.4 Å off the site, and one O atom has moved 1.7 Å away from the defect's site. At a charge of 0 the defect has the localised hole. 27% of its orbital is on one Cl, with 26% on one Se and 37% in all on three O nearby. The Cl's bond to Se, of 2.68 Å, lengthens by 0.29 Å, its 2 bonds to Na, of 2.76 to 2.85 Å, lengthen by between 0.00 and 0.35 Å, and its bond to Pr, of 2.93 Å, lengthens by 0.04 Å. The Cl moves 0.42 Å relative to those neighbours. Of the atoms that hold it, one Cl and one O close from 4.37 to 3.81 Å.", "By these energies the crystal can't form from O₂ at 1000 K and 1 bar (−1.10 eV for O), so the growth that needs the least of that gas is taken, whether or not it is the best. The competing phases have Pr only as trivalent, so a real phase with another valence could raise the defect's least cost.", "The following capture's numbers are only for information, and aren't settled, since the carrier is loosely trapped, and in GaN such a one's emission came out 0.8 eV too low. At a charge of 0 the defect can capture an electron from the conduction-band bottom, which frees 2.82 eV. The atoms then move, by 4.4 amu^½ Å in mass-weighted distance, and give 1.35 eV to phonons, so the emission peaks at 1.46 eV. Of that relaxation, 0.40 eV is the correction for the cell's size, mostly for the ions' polarisation beyond it. The motion and its forces are only those within the cell. By the forces that set off that motion, the phonons' mean energy is 60 meV, and so the Huang–Rhys factor is 23. That makes the band 0.67 eV wide at half its height in the cold, and 0.74 eV at 300 K. The two states' parabolas cross 0.40 eV up, which is the classical barrier to capture without light. Any error in HSE06's gap passes into these energies.", "At a charge of −3 at least one starting structure didn't settle, or rearranged the whole cell, and is left out.", "At a charge of −3, but for the move of the conduction-band bottom to HSE06's, electrons are bound hardly more deeply than in the perfect crystal, if at all, and may lie on the host. So that charge isn't counted. By this method a hole also traps itself in the perfect crystal, by 0.90 eV, so no more than the rest of its depth binds it to the defect. Whether a charge more negative than −1 is stable isn't known, since that turns on an energy that this method can't give.", "These numbers aren't settled, and are only for information. With the Fermi level at the valence-band top, the formation energy came out at 10.35 eV at a charge of −2 and 13.62 eV at −3. Counted from the valence-band top, the runs put the level (+1/0) at 2.47 eV and the level (−1/−3) at 4.14 eV.", "With the Fermi level less than 0.10 eV above the valence-band top, or less than 0.45 eV below the conduction-band bottom, its energy is below zero, so it would form until it had pushed the Fermi level back. The supercell's shape and volume were held, and the strain around this Cl reaches its images, so the formation energies may be too high or too low.", "The charge 0 is stable by only 0.25 eV, which is within this method's error, so it may not be stable at all. Only the nearest neighbours are listed, so longer bonds may be left out. HSE06 often makes so wide a gap too narrow, by a few tenths of an eV or, in the widest, by over 2 eV, so levels may lie further from one edge or both than is given, and one just inside the true gap may be missed. The edges' error also passes into the formation energies of charged states, and of those with a shallow or localised carrier."]}, "run_times": {"this_property": ["Our DFT code, r²SCAN single point (24 atoms, 36 k-points): 24 s on 4 vCPUs (AMD EPYC).", "Our DFT code, HSE06 single point (24 atoms, 16 k-points): 1.8 min on 16 vCPUs (AMD EPYC).", "Our DFT code, r²SCAN single point with band energies (24 atoms, 60 k-points, bands at 4 k-points): 10 s on 16 vCPUs (AMD EPYC).", "Our DFT code, r²SCAN DFPT Γ-point phonons, permittivity and Born charges with their ground state (24 atoms, 36 k-points, 4×4×4 k-mesh for the field's response in a reduced basis): 30 min on 16 vCPUs (AMD EPYC).", "pydefect, finite-size charge corrections, 25 runs: 2 to 3 s each on 4 vCPUs, summing to 63 s.", "Its runs, timed or not, include those on the perfect crystal, and any on an element, but not those behind its hull of competing phases."]}}